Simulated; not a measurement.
{"formula": "Sc5Mg24", "space_group": "I-43m", "property": "electric field gradients and quadrupole couplings", "method": {"name": "r²SCAN", "program": "dft", "known_error": "In our tests on 74 crystals, none a known magnet or with a U, 83 quadrupole couplings lay typically 10% from the measured ones, but small ones can be far off, and in four salts with nearly degenerate d orbitals Fe's Mössbauer splittings were mostly 1.6 to 3 times too large."}, "notes": ["The gradients are for atoms at rest. Vzz is the tensor's principal value of largest size. A coupling is the size of eQVzz/h, for the isotope's tabulated quadrupole moment Q (Stone, IAEA, INDC(NDS)-0833, 2021). A site's number counts its element's sites in the structure's order.", "The gradients are those of the magnetic state, whose order, uneven filling of the orbitals or slight distortion can give a site a gradient or an asymmetry that the structure's symmetry forbids. Where it makes a site's atoms differ, the largest is given. An NQR line leaves out the hyperfine field of that order, which would split it.", "The remaining notes are on the crystal's structure and ground state.", "r²SCAN can give a metal moments that are too large, or that the real one lacks, and can choose the wrong order."], "caution": "Some of these results are doubtful; see the notes after them.", "structure": {"cell": {"a": 10.996}, "sites": [["Sc", "2a", 0, 0, 0], ["Sc", "8c", 0.1836, 0.1836, 0.1836], ["Mg", "24g", 0.0903, 0.0903, 0.7201], ["Mg", "24g", 0.1438, 0.1438, 0.4626]], "relaxed_in": "r²SCAN", "starting_structure": "a calculated one from the Alexandria database"}, "values": {"sites": {"Sc1": {"Vzz_1e21_V_per_m2": 0.0}, "Sc2": {"Vzz_1e21_V_per_m2": -0.25, "asymmetry": 0.0, "Vzz_axis": "along ⟨111⟩ (towards a neighbouring Sc)", "isotope": "45Sc", "quadrupole_coupling_size_MHz": 1.32, "highest_NQR_line_MHz": 0.284}, "Mg1": {"Vzz_1e21_V_per_m2": 0.71, "asymmetry": 0.95, "isotope": "25Mg", "quadrupole_coupling_size_MHz": 3.42, "highest_NQR_line_MHz": 0.911}, "Mg2": {"Vzz_1e21_V_per_m2": -0.58, "asymmetry": 0.17, "isotope": "25Mg", "quadrupole_coupling_size_MHz": 2.81, "highest_NQR_line_MHz": 0.839}}}, "ground_state": {"method": "r²SCAN", "program": "dft", "energy_above_hull_meV_per_atom": 11, "magnetic_order": "ferromagnetic"}, "notes_on_the_results": {"notes": ["At Mg1 and Mg2, a coarser mesh of k-points may change the gradient by up to a quarter, or by 0.04 × 10²¹ V/m² where it is small.", "Where the asymmetry is near 1, Vzz's sign and axis say little."]}, "run_times": {"this_property": ["r²SCAN single point with electric field gradients, 2 runs (29 atoms, spin-polarised): 34 s (5×5×5 k-mesh) and 47 s (6×6×6 k-mesh) on 16 vCPUs (AMD EPYC)."]}}